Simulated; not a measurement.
{"formula": "Cs3La2DyS6", "space_group": "C2/m", "property": "relaxed structure and formation energy", "method": {"name": "r²SCAN+rVV10", "program": "our DFT code"}, "notes": ["A learned potential took the relaxation's first steps, and DFT finished it. No distortion of lower symmetry was looked for, except any that an order of spins or orbitals brings, so the crystal may be unstable against one.", "The hull is built from a list of measured and predicted phases of these elements, in the same method. Most of those were relaxed by a learned potential and then loosely by DFT, which in a few left the potential's cell as it was.", "A label such as Cs1 counts that element's sites, in the structure's order.", "The formation energy is relative to bcc Cs, double hcp La, hcp Dy (taken without spin, though weak 5d moments would lower that metal by about 20 meV per atom in r²SCAN with 4f frozen) and orthorhombic S₈.", "Our list of phases has no other structure of this formula, so none was compared.", "Dy is calculated as trivalent, with its 4f electrons held in the core, so their moment and levels are left out. Its PAW file is pslibrary's, regenerated with an added f projector that was set by agreement with VASP.", "Holding 4f in the core leaves false steps in formation energy from one lanthanide to the next. The energy above the hull mostly cancels these steps. A frozen 4f shell overstates the lanthanides' contraction. In our r²SCAN tests against measured cells, insulators' volumes were typically 2% too large with Pr or Nd and 1 to 2% too small with Dy to Tm, against 0.5% too large with Y, La or Lu.", "The gap in r²SCAN+rVV10 is usually too narrow, but the 4f levels that are left out, above all Pr's and Tb's, can really lie inside a wide gap, and make the real one narrower still."], "structure": {"cell": {"a": 7.316, "b": 12.671, "c": 8.392, "beta": 106.89}, "sites": [["Cs", "2a", 0, 0, 0], ["Cs", "4g", 0, 0.3316, 0], ["La", "4h", 0, 0.1665, 0.5], ["Dy", "2d", 0, 0.5, 0.5], ["S", "4i", 0.2423, 0, 0.6876], ["S", "8j", 0.2224, 0.3399, 0.6866]], "relaxed_in": "r²SCAN+rVV10", "before_relaxation": {"source": "a calculated one from the Alexandria database", "space_group": "C2/m", "cell": {"a": 7.395, "b": 12.808, "c": 8.438, "beta": 106.99}, "sites": [["Cs", "2a", 0, 0, 0], ["Cs", "4g", 0, 0.3324, 0], ["La", "4h", 0, 0.1666, 0.5], ["Dy", "2d", 0, 0.5, 0.5], ["S", "4i", 0.2404, 0, 0.6851], ["S", "8j", 0.2222, 0.3393, 0.6845]]}}, "values": {"formation_energy_eV_per_atom": -2.182, "energy_above_hull_meV_per_atom": 9, "band_gap_eV": 2.65, "gap_is_direct": false, "least_direct_gap_eV": 2.8, "density_g_per_cm3": 4.6, "volume_Å3_per_atom": 31.02, "magnetic_order_without_4f_moments": "none", "dimensions_of_bonding": 3, "is_polar": false, "nearest_neighbours_Å": {"Dy–S": 2.78, "La–S": 2.9, "Cs–S": 3.47}, "neighbours": {"Cs1": "6 S (4 at 3.47 and 2 at 3.57 Å)", "Cs2": "6 S (2 at 3.47, 2 at 3.48 and 2 at 3.56 Å)", "La": "6 S (2 at 2.90 and 4 at 2.91 Å) [LaS₆ octahedron, angles 82 to 96°]", "Dy": "6 S (4 at 2.78 and 2 at 2.79 Å) [DyS₆ octahedron, angles 86 to 94°]", "S1": "1 Dy at 2.79 Å, 2 La at 2.91 Å and 3 Cs (2 at 3.48 and 1 at 3.57 Å)", "S2": "1 Dy at 2.78 Å, 2 La at 2.90 and 2.91 Å and 3 Cs (2 at 3.47 and 1 at 3.56 Å)"}, "lowest_mixture_of_other_formulas": [{"formula": "CsLaS2", "space_group": "P6_3/mmc", "share_of_atoms": 0.667, "formation_energy_eV_per_atom": -2.196, "structure_is_by_analogy": true}, {"formula": "CsDyS2", "space_group": "P6_3/mmc", "share_of_atoms": 0.333, "formation_energy_eV_per_atom": -2.181, "structure_is_from": "the Materials Project"}], "energy_above_that_mixture_meV_per_atom": 9}, "notes_on_the_results": {"notes": ["Through its 6 S, La shares edges with 3 La and 3 Dy. Through its 6 S, Dy shares edges with 6 La. That count leaves out Cs.", "No moments survive from a start with parallel spins.", "The band gap is indirect, from Γ to the zone-boundary point k = (0, 1, 0). The least direct gap lies at a point near k = (0.5, 0.39, −0.5). Here k is in the reciprocal axes of the conventional cell."], "on_the_method": {"known_error": "On compounds with a large volume per atom in our tests, it missed measured formation enthalpies by 0.06 eV per atom and volumes by 1.7% on average. Its competing phases and elements may have used any of our builds. Put on one zero, their energies agreed within 0.13 meV per atom in nine of ten, but about one magnetic run in fifty ended in another state."}}, "run_times": {"relaxation_and_ground_state": ["The learned potential PET-OMat, first guess at the structure, which DFT may not use (12 atoms): 10 s on 4 vCPUs (Intel Xeon).", "Our DFT code, r²SCAN+rVV10 single point (12 atoms, 24 k-points, spin-polarised): 38 s on 4 vCPUs (Intel Xeon).", "Our DFT code, r²SCAN+rVV10 single point (12 atoms, 100 k-points): 14 s on 16 vCPUs (Intel Xeon).", "Our DFT code, r²SCAN+rVV10 relaxation (12 atoms, 24 k-points, 5 steps): 7 s on 16 vCPUs (Intel Xeon).", "Our DFT code, r²SCAN+rVV10 single point with band energies, 3 runs (12 atoms, 24 k-points): from 5 s (bands at 36 k-points) to 11 s (bands at 51 k-points) on 16 vCPUs, summing to 26 s.", "Together these used 16 vCPU-minutes."]}}